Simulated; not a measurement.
{"formula": "MnBrCl", "space_group": "C2/m", "property": "Bader charges", "method": {"name": "r²SCAN+U+rVV10 (U = 1.7 eV on Mn), with Bader's analysis of the density", "program": "our DFT code", "known_error": "In our tests on over 100 crystals, our DFT code's and VASP's mean charges of an element differed by 0.01 e in the median, and by about 0.3 e at most, in perchlorates, where our DFT code's match a calculation with all the electrons."}, "notes": ["A Bader charge is not an oxidation state: in a salt it's usually smaller, and in an alloy it also counts how the atoms share the space.", "Our own script averages the atoms' charges, and gives any maximum of the density on a bond between two like atoms of a non-metal or metalloid to those atoms.", "The remaining notes are on the crystal's structure and ground state.", "In our tests on five chlorides and bromides, the gap in r²SCAN with a U was up to 1.5 eV too narrow.", "r²SCAN+U+rVV10 can choose the wrong magnetic order, or give one to a crystal that really has none."], "values": {"mean_charges_e": {"Mn": 1.4, "Br": -0.67, "Cl": -0.73}, "mean_basin_volumes_Å3": {"Mn": 11.7, "Br": 34.0, "Cl": 29.1}}, "structure": {"cell": {"a": 13.605, "b": 3.78, "c": 6.514, "beta": 116.74}, "sites": [["Mn", "4i", 0.2497, 0, 0.2465], ["Br", "4i", 0.378, 0, 0.7022], ["Cl", "4i", 0.1383, 0, 0.8093]], "relaxed_in": "r²SCAN+U+rVV10 (U = 1.7 eV on Mn)", "starting_structure": "a calculated one from the Alexandria database"}, "ground_state": {"method": "r²SCAN+U+rVV10", "program": "our DFT code", "energy_above_hull_meV_per_atom": 2, "magnetic_order": "antiferromagnetic"}, "run_times": {"this_property": ["Our DFT code, r²SCAN+U+rVV10 single point with Bader charges (12 atoms, 180 k-points, spin-polarised): 22 s on 16 vCPUs (Intel Xeon)."]}}